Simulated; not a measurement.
{"property": "hyperfine couplings of a paramagnetic defect, as ESR and ENDOR would see them", "host": "orthorhombic Si₂N₂O", "formula": "Si2N2O", "defect": "Cr on a site of Si", "symbol": "Cr_Si", "charge": 1, "spin_S": "1/2", "method": "Every coupling is calculated by DFT, and not measured, in the plane-wave PAW program VASP 6.6.1 (a patched build), with the tensors as in Szász, Hornos, Marsman and Gali (Phys. Rev. B 88, 075202). Each is under its method's name: the screened hybrid HSE06; DD-PBE0, an unscreened hybrid with a share of 1/ε∞ = 0.311 of exact exchange (with ε∞ from r²SCAN in our DFT code); the meta-GGA r²SCAN; or the GGA PBEsol. With less exact exchange a trapped carrier tends to spread further. The cell has 160 sites, on r²SCAN's lattice from our DFT code, with the Γ point alone, a cutoff of 400 eV and the PAW files Cr_pv, N, O and Si_GW. The starting structure and the spin came from an earlier search over sites, shapes and spins, in r²SCAN and HSE06 in our DFT code. HSE06 relaxed it at that spin, aiming at forces under 0.05 eV/Å. Each method was then made self-consistent at that one structure and spin, from HSE06's orbitals. The contact term includes VASP's perturbative term for the core's polarisation at Cr, N and O, which VASP finds with a GGA's potential in every method. It leaves out the frozen core's polarisation at Si. The calculation is scalar-relativistic, with no spin–orbit coupling, and so has no g shift and no orbital term. It has no vibrations either. Nuclear spins, moments and abundances are from EasySpin's table, after Stone (IAEA INDC(NDS)-0658 and 0650).", "lab_check": "For transition-metal guests' own nuclei, the method missed its check against 28 measured couplings: HSE06's median error in a coupling's size was 39%, with 8 within 30%. DD-PBE0's was 39%, r²SCAN's 51% and PBEsol's 48%. Even the 16 d³ and d⁵ ions of V to Fe, which have little orbital moment, were all too small in size in HSE06, by 30 to 57%. The 5 d⁷ and d⁸ ions of Co, Ni and Cu, whose orbital term is left out, were all too large, by 15 to 216%. For nuclei other than transition-metal guests' own, the method passed its check against 73 measured couplings of 45 centres: HSE06's median error in a coupling's size was 7%, with 65 within 30%. DD-PBE0's was 7%, r²SCAN's 10% and PBEsol's 19%. HSE06's median error in 16 measured quadrupole couplings' sizes was 8%, and 58 of 71 centres had the point group of their source's model. Signs weren't checked, and many of the measured values were read from abstracts or from others' tables. Another 8 measured centres have no finished calculation.", "known_error": "In tests in HSE06 on a few centres, the largest coupling of the atom with the most spin changed by up to 7% in a cell twice as large (5 centres, in SiC, AlN, Si₃N₄ and HfO₂), by up to 3% with a higher cutoff and finer grids (9 centres), and by under 1% when relaxed further (10). In the first two of those tests, weaker couplings changed by up to 11% and 6%. All of those were at the Γ point. For five more centres in smaller cells of InGaZnO₄, In₂O₃ and ZnO, three of them at a mean-value point, the higher cutoff and finer grids changed none by over 4%. In narrower gaps the spin reaches further, and the errors are larger: for Se⁺ in Si, in PBEsol, 512 sites on a mesh changed the nearest Si's coupling by about 20%, and a weaker one by over a factor of two. Each PAW file was tested on a few small radicals or free ions, against all-electron X2C in PySCF in the same functional, with the coupling's operator by our own code. Each isotope below has VASP's error in a for the worst test with s-like spin, and for the worst with pure p or d spin, whose a comes from polarisation alone, where there was such a test. Those errors are percentages of the all-electron HSE06 value, and a positive one lies on the side away from zero. With p or d spin, much of r²SCAN's and PBEsol's difference from HSE06 in a is this error in the core's treatment, so b and the atoms' spins compare the functionals more fairly. The field gradients weren't tested in that way. Quadrupole couplings of B, Zn, Ga, Ge and In may be somewhat off. Searching 47 defects again, with three times the random moves, found a state that was over 0.1 eV lower at 5 of their 154 stable charges (3%), all in oxides.", "definitions": "Couplings are for H = S·A·I, with the state's whole spin S, and include the sign of the isotope's magnetic moment. The isotropic part a is the contact term. The axial part b is half of the dipolar principal value of largest size, so an axial tensor has a + 2b along its axis and a − b across it. At g = 2, 28.0 MHz splits a line by 1 mT. Vzz is the electric field gradient's principal value of largest size, and η is |Vxx − Vyy|/|Vzz|. In the methods other than HSE06, b and Vzz are from the principal values whose axes lie nearest to HSE06's. An atom's spin is the net spin, in electrons, of all the space that is nearer to it than to any other atom, so a vacancy's is shared among its neighbours. The parts by angular momentum are those within its PAW sphere, which misses much of a diffuse orbital and can take in some of a neighbour's. Places are in Å from the defect's middle. They and the axes are in the Cartesian frame of the primitive cell below. A small v is a vacancy.", "notes": ["For Cr in r²SCAN we replaced the core term by that atom's d spin times the ratio of the two in the other methods. ", "Spin lies in the d shell of Cr. Except in high-spin d⁵ and octahedral d³, the missing orbital term can change its couplings by up to a factor of three, or even their sign."], "structure_in_HSE06": {"in_words": "One Cr lies on a 4-fold site of Si, with 1 O at 1.70 Å and 3 N at 1.75 to 1.77 Å.", "atoms_as_element_x_y_z_spin": ["Cr 0.00 0.00 0.00 1.12", "O 1.65 0.36 0.21 0.01", "N -0.40 -0.20 -1.69 -0.10", "N -0.99 1.24 0.77 -0.02", "N -0.43 -1.54 0.75 -0.03"]}, "spin_on_all_atoms_by_element": {"HSE06": {"Cr": 1.12, "N": -0.17, "O": 0.01, "Si": 0.04}, "DD-PBE0": {"Cr": 1.17, "N": -0.22, "O": 0.01, "Si": 0.04}, "r²SCAN": {"Cr": 1.06, "N": -0.11, "O": 0.01, "Si": 0.04}, "PBEsol": {"Cr": 0.94, "N": -0.01, "O": 0.03, "Si": 0.05}}, "isotopes": {"⁵³Cr": {"I": "3/2", "γ/2π_MHz/T": -2.411, "Q_barn": -0.15, "natural_abundance_percent": 9.501, "tests_on_radicals": {"with pure d spin": {"all_electron_a_in_HSE06_MHz": 62.9, "VASP's_error_percent": {"HSE06": 1, "r²SCAN": 27, "PBEsol": 7}}}}, "²⁹Si": {"I": "1/2", "γ/2π_MHz/T": -8.465, "natural_abundance_percent": 4.6832, "tests_on_radicals": {"with s-like spin": {"all_electron_a_in_HSE06_MHz": -416, "VASP's_error_percent": {"HSE06": 1, "r²SCAN": -5, "PBEsol": 2}}, "with pure p spin": {"all_electron_a_in_HSE06_MHz": -145, "VASP's_error_percent": {"HSE06": 3, "r²SCAN": -15, "PBEsol": 8}}, "VASP's_error_in_b_in_HSE06_percent": -1}}, "¹⁴N": {"I": "1", "γ/2π_MHz/T": 3.078, "Q_barn": 0.02044, "natural_abundance_percent": 99.632, "tests_on_radicals": {"with s-like spin": {"all_electron_a_in_HSE06_MHz": 127, "VASP's_error_percent": {"HSE06": 2, "r²SCAN": 13, "PBEsol": 5}}, "with pure p spin": {"all_electron_a_in_HSE06_MHz": 26.2, "VASP's_error_percent": {"HSE06": 6, "r²SCAN": 67, "PBEsol": 22}}, "VASP's_error_in_b_in_HSE06_percent": 3}}, "¹⁷O": {"I": "5/2", "γ/2π_MHz/T": -5.774, "Q_barn": -0.0256, "natural_abundance_percent": 0.038, "tests_on_radicals": {"with s-like spin": {"all_electron_a_in_HSE06_MHz": -275, "VASP's_error_percent": {"HSE06": 3, "r²SCAN": 15, "PBEsol": 6}}, "with pure p spin": {"all_electron_a_in_HSE06_MHz": -58.8, "VASP's_error_percent": {"HSE06": 5, "r²SCAN": 69, "PBEsol": 19}}, "VASP's_error_in_b_in_HSE06_percent": 2}}}, "about_the_shells": "No symmetry was imposed on the runs. The approximate point group has those of the crystal's operations that keep the nearby atoms within 0.07 Å (0.2 Å in a flexible network, if its bonds match), and the main spins and their couplings within 15%, in HSE06 or on a mesh if one was run. Spins and tensors are averaged over it, since the supercell and its k-point often have less symmetry than the defect. Where they split like nuclei by more than that, the group found is too low. A shell is the nuclei of one element that lie about as far from the defect's middle and whose principal values match within about 5% of the largest, by symmetry or by chance. Its values are their mean, and its place, neighbours and axis are those of one of them. Only the defect's own atoms, those with the most spin and the most strongly coupled are given, and none that lies nearly as close to the defect's image in the next cell. The values are for one frozen structure, whose spin can be gathered on fewer atoms than ESR finds. A real centre that hops or tunnels between like distortions shows their average, and one on another of the host's sites may differ.", "approximate_point_group": "C1", "shells": [{"nucleus": "⁵³Cr", "count": 1, "role": "the defect's own and the one with the most spin in HSE06", "place_Å": "0.00 0.00 0.00", "neighbours": "1 O at 1.70 Å and 3 N at 1.75 to 1.77 Å", "spin_on_each_atom": {"HSE06": 1.124, "DD-PBE0": 1.173, "r²SCAN": 1.057, "PBEsol": 0.939}, "spin_in_its_sphere_in_HSE06": {"s": 0.011, "p": 0.009, "d": 1.111}, "isotropic_a_MHz": {"HSE06": 20.1, "DD-PBE0": 20.3, "r²SCAN": 13.8, "PBEsol": 20.5}, "core's_part_of_a_in_HSE06_MHz": 61.2, "axial_b_MHz": {"HSE06": -20.5, "DD-PBE0": -20.4, "r²SCAN": -18.6, "PBEsol": -20.1}, "principal_values_in_HSE06_MHz": [59.2, 21.9, -20.9], "quadrupole_coupling_eQVzz/h_MHz": {"HSE06": -20.4, "DD-PBE0": -20.8, "r²SCAN": -19.0, "PBEsol": -18.3}, "η_in_HSE06": 0.83}, {"nucleus": "²⁹Si", "count": 1, "place_Å": "0.02 -1.74 -2.46", "from_the_nearest_atom_with_the_most_spin_Å": 3.02, "neighbours": "1 O at 1.61 Å and 3 N at 1.71 to 1.77 Å", "spin_on_each_atom": {"HSE06": 0.008, "DD-PBE0": 0.007, "r²SCAN": 0.01, "PBEsol": 0.01}, "spin_in_its_sphere_in_HSE06": {"s": 0.003, "p": 0.006, "d": 0.001}, "isotropic_a_MHz": {"HSE06": -26.9, "DD-PBE0": -26.6, "r²SCAN": -31.7, "PBEsol": -33.0}, "axial_b_MHz": {"HSE06": -2.21, "DD-PBE0": -2.17, "r²SCAN": -2.42, "PBEsol": -2.49}, "principal_values_in_HSE06_MHz": [-31.3, -24.8, -24.6], "axis_of_b_in_HSE06": "-0.17 0.81 0.56"}, {"nucleus": "²⁹Si", "count": 1, "place_Å": "-1.33 1.10 -2.46", "from_the_nearest_atom_with_the_most_spin_Å": 3.0, "neighbours": "1 O at 1.61 Å and 3 N at 1.70 to 1.77 Å", "spin_on_each_atom": {"HSE06": 0.007, "DD-PBE0": 0.007, "r²SCAN": 0.009, "PBEsol": 0.01}, "spin_in_its_sphere_in_HSE06": {"s": 0.003, "p": 0.006}, "isotropic_a_MHz": {"HSE06": -24.7, "DD-PBE0": -24.4, "r²SCAN": -29.0, "PBEsol": -30.5}, "axial_b_MHz": {"HSE06": -2.17, "DD-PBE0": -2.14, "r²SCAN": -2.29, "PBEsol": -2.44}, "principal_values_in_HSE06_MHz": [-29.1, -22.8, -22.4], "axis_of_b_in_HSE06": "0.59 -0.59 0.55"}, {"nucleus": "²⁹Si", "count": 1, "place_Å": "-1.35 -2.82 -0.03", "from_the_nearest_atom_with_the_most_spin_Å": 3.12, "neighbours": "1 O at 1.61 Å and 3 N at 1.71 to 1.75 Å", "spin_on_each_atom": {"HSE06": 0.007, "DD-PBE0": 0.007, "r²SCAN": 0.008, "PBEsol": 0.009}, "spin_in_its_sphere_in_HSE06": {"s": 0.002, "p": 0.004, "d": 0.001}, "isotropic_a_MHz": {"HSE06": -21.1, "DD-PBE0": -21.3, "r²SCAN": -23.9, "PBEsol": -23.8}, "axial_b_MHz": {"HSE06": -1.7, "DD-PBE0": -1.69, "r²SCAN": -1.83, "PBEsol": -1.83}, "principal_values_in_HSE06_MHz": [-24.5, -19.6, -19.2], "axis_of_b_in_HSE06": "0.34 0.85 0.41"}, {"nucleus": "¹⁴N", "count": 1, "place_Å": "-0.40 -0.20 -1.69", "from_the_nearest_atom_with_the_most_spin_Å": 1.75, "neighbours": "1 Cr at 1.75 Å and 2 Si at 1.77 Å", "spin_on_each_atom": {"HSE06": -0.1, "DD-PBE0": -0.124, "r²SCAN": -0.067, "PBEsol": -0.025}, "spin_in_its_sphere_in_HSE06": {"s": -0.005, "p": -0.081}, "isotropic_a_MHz": {"HSE06": -11.5, "DD-PBE0": -13.3, "r²SCAN": -9.46, "PBEsol": -6.68}, "core's_part_of_a_in_HSE06_MHz": 5.89, "axial_b_MHz": {"HSE06": -5.7, "DD-PBE0": -6.67, "r²SCAN": -4.73, "PBEsol": -2.91}, "principal_values_in_HSE06_MHz": [-22.9, -8.21, -3.46], "axis_of_b_in_HSE06": "0.92 0.37 -0.16", "quadrupole_coupling_eQVzz/h_MHz": {"HSE06": 0.44, "DD-PBE0": 0.46, "r²SCAN": 0.41, "PBEsol": 0.36}, "η_in_HSE06": 0.35}, {"nucleus": "²⁹Si", "count": 1, "place_Å": "0.00 -1.69 2.45", "from_the_nearest_atom_with_the_most_spin_Å": 2.97, "neighbours": "1 O at 1.61 Å and 3 N at 1.71 to 1.76 Å", "spin_on_each_atom": {"HSE06": 0.004, "DD-PBE0": 0.004, "r²SCAN": 0.005, "PBEsol": 0.005}, "spin_in_its_sphere_in_HSE06": {"s": 0.002, "p": 0.003}, "isotropic_a_MHz": {"HSE06": -14.2, "DD-PBE0": -14.3, "r²SCAN": -15.9, "PBEsol": -15.8}, "axial_b_MHz": {"HSE06": -1.38, "DD-PBE0": -1.39, "r²SCAN": -1.42, "PBEsol": -1.45}, "principal_values_in_HSE06_MHz": [-16.9, -13.0, -12.6], "axis_of_b_in_HSE06": "-0.06 -0.30 0.95"}, {"nucleus": "²⁹Si", "count": 1, "place_Å": "-1.34 2.77 -0.02", "from_the_nearest_atom_with_the_most_spin_Å": 3.07, "neighbours": "1 O at 1.61 Å and 3 N at 1.71 to 1.76 Å", "spin_on_each_atom": {"HSE06": 0.004, "DD-PBE0": 0.003, "r²SCAN": 0.004, "PBEsol": 0.005}, "spin_in_its_sphere_in_HSE06": {"s": 0.001, "p": 0.001, "d": 0.001}, "isotropic_a_MHz": {"HSE06": -11.9, "DD-PBE0": -11.9, "r²SCAN": -13.3, "PBEsol": -14.1}, "axial_b_MHz": {"HSE06": -0.96, "DD-PBE0": -0.96, "r²SCAN": -0.93, "PBEsol": -0.99}, "principal_values_in_HSE06_MHz": [-13.8, -11.2, -10.7], "axis_of_b_in_HSE06": "-0.12 0.99 -0.07"}, {"nucleus": "¹⁷O", "count": 1, "place_Å": "1.65 0.36 0.21", "from_the_nearest_atom_with_the_most_spin_Å": 1.7, "neighbours": "1 Si at 1.65 Å and 1 Cr at 1.70 Å", "spin_on_each_atom": {"HSE06": 0.012, "DD-PBE0": 0.01, "r²SCAN": 0.013, "PBEsol": 0.021}, "spin_in_its_sphere_in_HSE06": {"s": -0.001}, "isotropic_a_MHz": {"HSE06": 3.11, "DD-PBE0": 3.6, "r²SCAN": 1.11, "PBEsol": 2.27}, "core's_part_of_a_in_HSE06_MHz": 0.51, "axial_b_MHz": {"HSE06": -6.13, "DD-PBE0": -6.2, "r²SCAN": -6.01, "PBEsol": -5.57}, "principal_values_in_HSE06_MHz": [12.7, -9.16, 5.78], "axis_of_b_in_HSE06": "-0.10 0.84 -0.54", "quadrupole_coupling_eQVzz/h_MHz": {"HSE06": -4.07, "DD-PBE0": -4.14, "r²SCAN": -3.78, "PBEsol": -3.61}, "η_in_HSE06": 0.37}], "agreement_between_methods": {"about": "Each is against HSE06. The overlap is 1 − Σ|s − s′|/Σ(|s| + |s′|) over all atoms, and is 1 where their spins are the same. The counts and the mean are over the shells above that have a principal value of 5 MHz or more in HSE06, and the mean is of the changes' sizes, in the principal value whose axis lies nearest to that of HSE06's largest.", "DD-PBE0": {"overlap_of_the_atoms'_spins": 0.96, "shells_with_the_same_sign_of_a": "8 of 8", "same_strongest_shell": true, "mean_change_in_the_largest_principal_value_percent": 4}, "r²SCAN": {"overlap_of_the_atoms'_spins": 0.94, "shells_with_the_same_sign_of_a": "8 of 8", "same_strongest_shell": true, "mean_change_in_the_largest_principal_value_percent": 14}, "PBEsol": {"overlap_of_the_atoms'_spins": 0.85, "shells_with_the_same_sign_of_a": "8 of 8", "same_strongest_shell": true, "mean_change_in_the_largest_principal_value_percent": 19}}, "host_crystal": {"space_group": "Cmc2_1", "primitive_cell_Å": ["0.0000 0.0000 4.8559", "4.4423 2.7505 0.0000", "-4.4423 2.7505 0.0000"], "supercell_matrix": [[-2, 2, 1], [-2, -2, -1], [0, -2, 1]], "nearest_image_Å": 13.5}, "run_times": ["a rough start in PBEsol or PBEsol+U, an HSE06 relaxation, and the couplings in HSE06 and then in the three other methods, in VASP (160 atoms): 10,159 s on 16 vCPUs (AMD EPYC)."]}